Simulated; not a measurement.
{"formula": "Mn2VSe6", "space_group": "C2/m", "property": "magnetic moments under pressure", "method": {"name": "r²SCAN+rVV10, from cells of slightly less and more volume with the shape and atoms relaxed, at 0 K", "program": "dft", "known_error": "In our tests of r²SCAN on three strongly magnetic metals, the net moment's fall with pressure was within 12% of the measured one in two of them, but three times too small in YFe₂, and in 29 crystals whose d ln m/d ln V was 1 or more, another meta-GGA found no magnetic order in half, and typically differed by a factor of two in the rest."}, "notes": ["Its molecules, chains or layers are only weakly bound to one another, so the modulus, and any slope per GPa, is rough.", "The remaining notes are on the crystal's structure and ground state.", "Without a U, r²SCAN+rVV10 can turn an insulating sulfide or selenide with moments into a metal, as r²SCAN did GaV₄S₈ in our tests, though most such metals had no gap in HSE06 either.", "r²SCAN+rVV10 can give a metal moments that are too large, or that the real one lacks, and can choose the wrong order."], "values": {"log_moment_slope_with_log_volume": 0.25, "hydrostatic_bulk_modulus_GPa": 30.9}, "structure": {"cell": {"a": 15.68, "b": 3.463, "c": 7.365, "beta": 105.65}, "sites": [["Mn", "4i", 0.3333, 0, 0.6673], ["V", "2a", 0, 0, 0], ["Se", "4i", 0.167, 0, 0.094], ["Se", "4i", 0.1689, 0, 0.5731], ["Se", "4i", 0.4974, 0, 0.752]], "relaxed_in": "r²SCAN+rVV10", "starting_structure": "a calculated one from the Alexandria database"}, "ground_state": {"method": "r²SCAN+rVV10", "program": "dft", "energy_above_hull_meV_per_atom": 17, "magnetic_order": "ferromagnetic"}, "notes_on_the_results": {"notes": ["With 2% less and more volume (steps of 0.02 in ln V), and the shape and atoms relaxed, in the same magnetic order, the pressure changes by +0.68 and −0.56 GPa, which is a bulk modulus of 30.9 GPa. Each 1% of volume changes a by 0.50%, b by 0.12% and c by 0.56%, and the angles too.", "The integral of the spin density's size, which is 1.12 μB per atom, changes by −0.59% when squeezed and by +0.42% when stretched, so d ln m/d ln V is 0.25. The net moment changes by +0.018 and −0.001 μB per formula unit."]}, "run_times": {"this_property": ["r²SCAN+rVV10 relaxation in a fixed cell, 9 runs (9 atoms, 525 k-points, spin-polarised): from 48 s (2 steps) to 81 s (3 steps) on 16 vCPUs (AMD EPYC), summing to 9.4 min."]}}